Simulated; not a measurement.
{"formula": "Pb6In10S21", "space_group": "C2/m", "property": "band gap under pressure", "method": {"name": "r²SCAN, from cells of slightly less and more volume with the shape and atoms relaxed, at 0 K", "program": "dft", "known_error": "In our tests of r²SCAN on nine mostly stiff crystals without moments, the gap's dE/d ln V was on average 1.0 eV from the measured one and its dE/dP 7 meV per GPa, though a soft crystal's error per GPa can be many times that."}, "notes": ["The slopes leave out spin–orbit coupling, which can change them."], "caution": "Some of these results are doubtful; see the notes after them.", "structure": {"cell": {"a": 27.788, "b": 3.878, "c": 15.84, "beta": 95.57}, "sites": [["Pb", "4i", 0.0491, 0, 0.4283], ["Pb", "4i", 0.0753, 0, 0.7053], ["Pb", "4i", 0.1361, 0, 0.2407], ["In", "4i", 0.1, 0, 0.9809], ["In", "4i", 0.2151, 0, 0.6913], ["In", "4i", 0.2639, 0, 0.108], ["In", "4i", 0.3122, 0, 0.5161], ["In", "4i", 0.4866, 0, 0.8721], ["S", "2a", 0, 0, 0], ["S", "4i", 0.0263, 0, 0.2351], ["S", "4i", 0.1509, 0, 0.5637], ["S", "4i", 0.1955, 0, 0.9751], ["S", "4i", 0.2361, 0, 0.4021], ["S", "4i", 0.2811, 0, 0.8128], ["S", "4i", 0.3271, 0, 0.2398], ["S", "4i", 0.3817, 0, 0.6336], ["S", "4i", 0.3981, 0, 0.905], ["S", "4i", 0.4215, 0, 0.126], ["S", "4i", 0.4657, 0, 0.4052]], "relaxed_in": "r²SCAN", "starting_structure": "a measured one from the Crystallography Open Database"}, "values": {"gap_slope_with_pressure_meV_per_GPa": null, "gap_slope_with_log_volume_eV": null, "least_direct_gap_slope_with_log_volume_eV": null, "hydrostatic_bulk_modulus_GPa": 59.8}, "ground_state": {"method": "r²SCAN", "program": "dft", "energy_above_hull_meV_per_atom": 2, "band_gap_eV": 1.35, "band_gap_with_spin_orbit_eV": 1.3, "magnetic_order": "none"}, "notes_on_the_results": {"notes": ["With 2% less and more volume (steps of 0.02 in ln V), and the shape and atoms relaxed, the pressure changes by +1.27 and −1.12 GPa, which is a bulk modulus of 59.8 GPa. Each 1% of volume changes a by 0.38%, b by 0.28% and c by 0.35%, and the angles too.", "The r²SCAN gap changes by −21 meV when squeezed and by +6 meV when stretched. Those make no single slope. The squeezed side alone gives a dE/d ln V of 1.03 eV and the stretched side 0.31, and neither counts as a result.", "The least direct gap changes by 0 meV when squeezed and by −11 meV when stretched. Those make no single slope. The squeezed side alone gives a dE/d ln V of 0.01 eV and the stretched side −0.55, and neither counts as a result.", "Its elastic constants didn't settle whether the structure is mechanically stable, and these results are for it with its symmetry kept.", "The remaining notes are on the crystal's structure and ground state.", "Spin–orbit coupling narrows the gap in r²SCAN little, if at all. In our tests on such compounds of Pb, Bi or Po, that gap was typically 20 to 30% narrower than HSE06's, which may itself be too wide."]}, "run_times": {"this_property": ["r²SCAN relaxation in a fixed cell, 7 runs (37 atoms, 60 k-points): from 42 s to 2.5 min (both of those: 6 steps) on 16 vCPUs, summing to 9.9 min.", "r²SCAN single point with band energies, 3 runs (37 atoms, 20 k-points): from 13 s to 18 s (both of those: bands at 28 k-points) on 16 vCPUs (AMD EPYC), summing to 45 s.", "Together these used 2.8 vCPU-hours."]}}